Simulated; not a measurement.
{"formula": "CuVO3", "space_group": "Im-3", "property": "magnetic moments under pressure", "method": {"name": "r²SCAN, from cells of slightly less and more volume with the shape and atoms relaxed, at 0 K", "program": "dft", "known_error": "In our tests of r²SCAN on three strongly magnetic metals, the net moment's fall with pressure was within 12% of the measured one in two of them, but three times too small in YFe₂, and in 29 crystals whose d ln m/d ln V was 1 or more, another meta-GGA found no magnetic order in half, and typically differed by a factor of two in the rest."}, "notes": ["The remaining notes are on the crystal's structure and ground state.", "A real form can lie above another if it is made at high pressure or temperature. DFT can also misrank two forms, as r²SCAN puts rutile above anatase, and hcp Co above bcc.", "r²SCAN binds monovalent Cu in oxides too weakly against divalent Cu and the metal, by about 0.1 eV for each Cu atom in our test against measurement. So it makes Cu₂O unstable against CuO and Cu, though the real one is stable.", "Without a U, r²SCAN can turn an insulating oxide or halide with moments into a metal.", "r²SCAN can give a metal moments that are too large, or that the real one lacks, and can choose the wrong order."], "caution": "The crystal's structure or ground state is in some doubt; see the notes after the results.", "structure": {"cell": {"a": 7.217}, "sites": [["Cu", "2a", 0, 0, 0], ["Cu", "6b", 0, 0.5, 0.5], ["V", "8c", 0.25, 0.25, 0.25], ["O", "24g", 0, 0.1847, 0.3023]], "relaxed_in": "r²SCAN", "starting_structure": "a calculated one from the Materials Project"}, "values": {"log_moment_slope_with_log_volume": 2.18, "hydrostatic_bulk_modulus_GPa": 242}, "ground_state": {"method": "r²SCAN", "program": "dft", "energy_above_hull_meV_per_atom": 75, "magnetic_order": "ferrimagnetic"}, "notes_on_the_results": {"notes": ["With 2% less and more volume (steps of 0.02 in ln V), and the shape and atoms relaxed, in the same magnetic order, the pressure changes by +5.06 and −4.63 GPa, which is a bulk modulus of 242 GPa.", "The integral of the spin density's size, which is 0.29 μB per atom, changes by −4.40% when squeezed and by +4.33% when stretched, so d ln m/d ln V is 2.18.", "The remaining notes are on the crystal's structure and ground state.", "The crystal lies 75 meV per atom above another structure of this formula, one from the Materials Project in space group R-3."]}, "run_times": {"this_property": ["r²SCAN relaxation in a fixed cell, 3 runs (20 atoms, 8×8×8 k-mesh, spin-polarised): from 46 s (3 steps) to 65 s (2 steps) on 16 vCPUs, summing to 2.7 min."]}}